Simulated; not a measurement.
{"formula": "ZnGeSb2", "space_group": "I-42d", "property": "surface energy and band edges", "of": {"face": "(1 0 1)", "terminations": ["Sb, with Zn at 0.68 Å, Sb at 1.33 Å and Ge at 2.04 Å beneath it as cut", "Zn, with Sb at 0.65 Å and Ge at 1.36 Å beneath it as cut"]}, "method": {"name": "r²SCAN+rVV10 on a slab, with HSE06 for the band edges that are marked so", "program": "dft", "known_error": "We haven't tested such a face's values against measurement."}, "notes": ["The surface stress is rough: in our test on one face of a metal, it went from 0.8 to 1.9 N/m with the mesh and the thickness.", "The cut breaks 7.3 Zn–Sb (2.62 Å) and 2.4 Ge–Sb (2.65 Å) bonds per nm², for the two new faces together.", "The slab's two sides differ, so its energy and stress are their means, and any pair of numbers is in the order of the terminations.", "The slab is bare and stoichiometric. A learned potential (PET-OMat) chose its cut and starting positions, from which r²SCAN+rVV10 relaxed it, with its middle held. A reconstruction may have been missed.", "The remaining notes are on the crystal's structure and ground state.", "With spin–orbit coupling a gap in r²SCAN+rVV10 is usually too narrow, so it needn't be nearer the real one than the gap without."], "caution": "Some of these results are doubtful; see the notes after them.", "values": {"mean_surface_energy_J_per_m2": 0.76, "ionisation_energy_eV": null, "electron_affinity_eV": null, "mean_tensile_surface_stress_averaged_over_directions_N_per_m": 1.2, "outer_atoms_move_out_from_slab_middle_A": [{"Sb": -0.1}, {"Zn": -0.87}]}, "structure": {"cell": {"a": 6.089, "c": 12.104}, "sites": [["Zn", "4a", 0, 0, 0], ["Ge", "4b", 0, 0, 0.5], ["Sb", "8d", 0.2455, 0.25, 0.125]], "relaxed_in": "r²SCAN+rVV10", "starting_structure": "a calculated one, made by putting other elements into a structure from the Materials Project or the Crystallography Open Database and relaxing it with the learned potential PET-OMat", "slab": {"atoms": 32, "thickness_A": 21.8, "surface_cell": {"a": 6.09, "b": 7.43, "gamma": 114.2}}}, "ground_state": {"method": "r²SCAN+rVV10", "program": "dft", "energy_above_hull_meV_per_atom": 15, "magnetic_order": "none"}, "notes_on_the_results": {"notes": ["Once relaxed, the slab seems to have an electric field inside, which tilts its levels from one face to the other. So its levels are unreliable, and aren't given as values.", "The slab has no gap, because its faces have states of their own or charge passes between them. Moments or a larger reconstruction could open a gap and lower the energy.", "The values leave out spin–orbit coupling, which takes the crystal's gap from 0.23 to 0.00 eV, and can move both band edges. If it inverts the bands, the real face may have states that cross the gap.", "Another cut of this face gives 0.73 J/m², as the mean of its two sides.", "Another cut of this face gives 0.77 J/m².", "The remaining notes are on the crystal's structure and ground state.", "In r²SCAN+rVV10, a gap as narrow as this crystal's is often half the real one, or less."]}, "run_times": {"this_property": ["The learned potential PET-OMat, first guess at the structure, which DFT may not use (8 atoms): 10 s on 4 vCPUs (AMD EPYC).", "The learned potential PET-OMat, screening and relaxations of candidate slabs, 3 runs (at most 128 atoms): from 28 s (1 face) to 4.7 min (13 faces) on 16 vCPUs (AMD EPYC), summing to 6.8 min.", "r²SCAN+rVV10 single point, 26 runs: from 14 s (16 atoms, 96 k-points) to 5.1 min (32 atoms, 72 k-points, cell with vacuum) on 16 vCPUs, summing to 33 min.", "r²SCAN+rVV10 single point, 4 runs: from 15 s (8 atoms, 128 k-points) to 50 s (16 atoms, 105 k-points) on 4 vCPUs (AMD EPYC), summing to 2.2 min.", "r²SCAN+rVV10 relaxation in a fixed cell, 11 runs (cell with vacuum): from 27 s (24 atoms, 9 k-points, 6 steps) to 1.9 min (48 atoms, 8 k-points, 13 steps) on 16 vCPUs (AMD EPYC), summing to 13 min.", "HSE06 single point with band energies, 2 runs (8 atoms, 75 k-points): 26 s (bands at 4 k-points) and 29 s (bands at 3 k-points) on 16 vCPUs (AMD EPYC).", "r²SCAN+rVV10 single point with band energies (8 atoms, 75 k-points, bands at 1 k-point): 8 s on 4 vCPUs (AMD EPYC).", "r²SCAN+rVV10 single point with band energies, 4 runs (cell with vacuum): from 68 s (40 atoms, 16 k-points, bands at 20 k-points) to 2.9 min (64 atoms, 12 k-points, bands at 17 k-points) on 16 vCPUs (AMD EPYC), summing to 9.1 min.", "HSE06 single point, 5 runs (cell with vacuum): from 80 s (24 atoms, 9 k-points) to 4.5 min (48 atoms, 6 k-points) on 16 vCPUs (AMD EPYC), summing to 16 min.", "Together these used 21 vCPU-hours.", "These runs were for 6 cuts of its faces together."]}}